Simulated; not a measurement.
{"formula": "HfTi2C2", "space_group": "R-3m", "property": "electric field gradients and quadrupole couplings", "method": {"name": "r²SCAN", "program": "dft", "known_error": "In our tests on 74 crystals, 83 quadrupole couplings of various elements lay typically 10% from the measured ones, and within 25% four times in five, though small ones can be far off."}, "notes": ["The gradients are for atoms at rest. Vzz is the tensor's principal value of largest size. A coupling is the size of eQVzz/h, for the isotope's tabulated quadrupole moment Q (Stone, IAEA, INDC(NDS)-0833, 2021).", "Spin–orbit coupling is left out, which can move the gradients at and beside Hf. In our tests it moved some heavy elements' by next to nothing, and Bi's in Bi₂Se₃ by over half."], "caution": "Some of these results are doubtful; see the notes after them.", "structure": {"cell": {"a": 3.163, "c": 22.77}, "sites": [["Hf", "3a", 0, 0, 0], ["Ti", "6c", 0, 0, 0.2246], ["C", "6c", 0, 0, 0.3958]], "relaxed_in": "r²SCAN", "starting_structure": "a calculated one from the Alexandria database"}, "values": {"sites": {"Hf": {"Vzz_1e21_V_per_m2": -0.85, "asymmetry": 0.0, "isotope": "177Hf", "quadrupole_coupling_size_MHz": 69.5, "highest_NQR_line_MHz": 14.9}, "Ti": {"Vzz_1e21_V_per_m2": 1.45, "asymmetry": 0.0, "Vzz_axis": "along c", "isotope": "49Ti", "quadrupole_coupling_size_MHz": 8.65, "highest_NQR_line_MHz": 1.85}, "C": {"Vzz_1e21_V_per_m2": 0.38, "asymmetry": 0.0}}}, "ground_state": {"method": "r²SCAN", "program": "dft", "energy_above_hull_meV_per_atom": 71, "magnetic_order": "none"}, "notes_on_the_results": {"notes": ["At Hf and C, a coarser mesh of k-points may change the gradient by up to a quarter, or by 0.04 × 10²¹ V/m² where it is small."]}, "run_times": {"this_property": ["r²SCAN single point with electric field gradients (5 atoms, 8,000 k-points): 12 s on 16 vCPUs (AMD EPYC).", "r²SCAN single point with electric field gradients (5 atoms, 3,200 k-points): 17 s on 4 vCPUs (AMD EPYC).", "Together these used 4.3 vCPU-minutes."]}}